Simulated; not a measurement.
{"material": "amorphous SiO₂/largely crystalline HfO₂ with an oxide layer of 50% Mg and 50% Sc, at 10.9×10¹⁴ cations/cm²", "family": "thinner and thicker dipole layers between amorphous silica and largely crystalline hafnia", "design": {"dopant": "Sc", "codopant": "Mg", "share": 50, "cations": 12}, "added_cations_1e14_per_cm2": {"Mg": 5.44, "Sc": 5.44}, "method": "Learned potentials made this structure. NEP89 quenched the two films, and PET-MAD relaxed them, and then, with every mass set to 25 u, melted the middle of the stack at 5000 K, held it at 3200 K for 4.5 ps, cooled it to 1400 K in 9 ps and then to 100 K, and relaxed it. r²SCAN at 500 eV (PAW, Γ point, dipole correction) then relaxed it for up to 12 steps, towards 0.12 eV/Å. Atoms tagged 0 stayed where the potentials put them, and those tagged 2 moved as one body. The undoped stacks' and crystalline oxides' values were calculated beforehand in the DFT code, with the same PAW files. A threshold shift is the vacuum step of a blank, which is the same stack with a layer of HfO₂, less this stack's. The blank's layer has as many cations as this one. What HSE06 adds to the blank is taken from a blank with eight. No cell was tested for whether bonds still join the silica to the hafnia.", "check_against_measurements": "At this dose the method failed its check. With La, Al and Y, mean shifts from the blank were 0.37 V off, where predicting no shift gives 0.29, though the three came out in the measured order. From the stack with no layer, which wasn't the check's zero, they were 0.20 V off. The measured values were interpolated or scaled from other doses, and the other elements and quantities are unchecked at this one. Measured with Mg alone, in other stacks: −0.2 V (Ritzenthaler et al., ICICDT 2015) and −0.5 V (Sato et al., VLSI Symposium 2008), both at unknown doses. Measured with Sc alone, in other stacks: −0.05 V for a whole film of its oxide, with fixed charge taken out (Adachi et al., ECS Transactions 11(4), 157, 2007).", "limits": "There is no silicon channel, gate metal or fixed charge, and the layer was put at the interface by hand. The potentials have no explicit long-range electrostatics. PET-MAD's energies favour large dipoles more than r²SCAN's do, so it probably exaggerates differences between layers. The slab's free faces can set its gap. The melt's height is fixed by an assumed volume for each oxide, which the added thickness mostly repeats.", "note": "This is one small glass. Its step scatters from glass to glass by 0.6 to 1.2 V, depending on the layer, so only the mean of many is a prediction. A state's shares are as the DFT code divides it among the atoms, and another division would give other shares.", "zero_of_the_shifts": "The blank only adds HfO₂ to HfO₂, which should shift nothing, yet its vacuum step lies 0.41 ± 0.05 V from that of the stack with no layer, for an unknown cause. So the zero of these shifts is unsure by about that much, and those from the blank were mostly more negative than the measured ones.", "threshold_shift_of_all_cells_V": {"mean": -0.558, "standard_error": 0.078, "cells": 127, "mean_from_the_stack_with_no_layer": -0.146}, "r2SCAN": {"vacuum_step_hafnia_less_silica_eV": -1.226, "slab_gap_eV": 3.931, "highest_filled_state_shares": {"O": 0.95, "Si": 0.03, "Hf": 0.01, "Sc": 0.0, "Mg": 0.01}, "lowest_empty_state_shares": {"O": 0.38, "Si": 0.0, "Hf": 0.6, "Sc": 0.02, "Mg": 0.0}, "threshold_shift_V": -0.69, "largest_force_left_eV_per_angstrom": 1.109, "dopants": {"Mg": {"effective_coordination_number": 3.7, "oxygen_bond_angstrom": 1.999, "share_of_its_oxygens_on_Si": 0.58, "share_of_its_oxygens_on_Hf": 0.37}, "Sc": {"effective_coordination_number": 4.71, "oxygen_bond_angstrom": 2.074, "share_of_its_oxygens_on_Si": 0.44, "share_of_its_oxygens_on_Hf": 0.68}}, "Si_O_Si_bridges": 38, "oxygens_on_one_Si": 20, "O_O_bonds": 0}, "structure_from_the_learned_potentials": {"cell_angstrom": [10.5, 10.5, 29.0], "elements": "O Si Si Si O O O Si O O O Si Si O Si O Si Si Si O Si O O Si O O O Si Si O O O O O Si O O Si O O Si O O O O Si O O Si O O O O Si O Si O O O Si Si O O Si O O O O O O O O O O O O O O O Hf O O O Hf O O O Hf O O Hf O Hf O O O O Hf O O O Hf O O Hf O O Hf Hf Hf O O O Hf O Hf O O O O O Hf Hf Hf Hf O O O Hf Hf O O Hf O O O Hf Hf Hf O Hf O O O Sc Mg O O O Mg Sc Mg O O O O O O Mg Sc O Sc Sc Sc O O O O O Mg Mg", "tags": "001111000001101110010001101001100011101001111100110101001111100011011110122121111112121212212111211222211221211221212212121221111222122211212221111111111111111111111111111", "positions_angstrom": [[3.377, 3.662, 5.748], [4.443, 4.417, 6.732], [7.28, 6.657, 8.907], [2.716, 8.439, 14.512], [8.102, 6.72, 12.303], [9.644, 8.787, 12.417], [4.053, 10.207, 8.196], [3.452, 9.07, 7.194], [10.32, 10.194, 5.561], [0.429, 7.787, 6.844], [9.6, 4.135, 7.059], [2.192, 0.753, 13.446], [4.851, 0.254, 9.516], [0.727, 4.237, 5.104], [8.628, 2.981, 15.16], [4.309, 1.761, 9.653], [0.586, 9.172, 12.962], [1.226, 7.245, 8.193], [0.24, 4.218, 8.178], [5.53, 2.399, 12.77], [5.361, 7.169, 6.676], [0.87, 9.965, 8.016], [9.397, 2.346, 5.07], [10.11, 10.101, 16.683], [0.912, 1.142, 9.834], [4.699, 8.564, 6.289], [8.214, 2.016, 10.719], [9.644, 3.925, 5.472], [10.428, 0.563, 8.691], [3.264, 9.972, 13.928], [9.098, 10.483, 9.425], [4.219, 6.012, 6.609], [7.773, 5.666, 7.704], [6.551, 6.678, 5.684], [1.458, 2.182, 10.95], [2.084, 4.079, 19.881], [9.961, 3.76, 9.519], [0.819, 9.331, 6.516], [7.358, 9.129, 17.316], [2.749, 7.837, 8.031], [1.814, 3.294, 5.95], [8.467, 7.493, 9.517], [2.296, 3.336, 10.186], [9.827, 0.484, 18.087], [6.088, 5.055, 12.709], [4.93, 3.816, 12.423], [6.019, 4.172, 6.339], [0.948, 5.666, 8.289], [7.79, 0.456, 10.272], [6.468, 0.369, 9.319], [9.992, 1.498, 7.438], [10.14, 8.5, 17.096], [1.41, 1.772, 5.54], [3.856, 3.294, 9.681], [2.364, 9.515, 6.065], [7.235, 5.285, 6.194], [0.675, 0.219, 13.524], [1.774, 9.025, 11.93], [0.912, 7.834, 9.651], [9.312, 3.219, 10.916], [7.282, 5.506, 11.625], [4.112, 3.984, 8.256], [5.928, 7.349, 8.204], [10.37, 1.303, 5.856], [6.7, 5.715, 10.156], [8.958, 10.448, 15.638], [1.483, 3.366, 7.548], [7.342, 10.301, 11.69], [2.454, 1.428, 11.996], [8.483, 4.369, 11.697], [4.649, 4.064, 10.845], [8.346, 4.826, 5.078], [1.478, 5.834, 17.912], [3.419, 5.404, 22.112], [10.418, 0.153, 22.109], [7.287, 3.847, 18.565], [6.918, 7.931, 21.922], [6.162, 7.27, 15.848], [7.159, 2.552, 15.805], [3.325, 5.592, 19.376], [4.743, 4.833, 15.789], [3.696, 7.348, 18.356], [1.391, 4.996, 14.925], [10.419, 3.93, 23.498], [1.712, 6.551, 20.304], [8.667, 2.636, 23.869], [5.381, 9.192, 19.35], [1.669, 1.266, 22.392], [5.081, 10.058, 16.536], [5.168, 7.888, 23.877], [3.419, 3.928, 23.494], [9.074, 4.578, 15.056], [5.17, 1.265, 22.392], [10.194, 3.596, 18.852], [4.448, 3.954, 18.712], [6.9, 1.236, 17.992], [3.417, 2.677, 21.908], [8.342, 7.354, 16.779], [5.106, 1.385, 20.263], [1.672, 5.076, 23.928], [3.419, 0.15, 22.106], [8.669, 6.522, 22.409], [1.668, 2.636, 23.862], [8.792, 6.012, 20.253], [3.123, 3.673, 15.325], [8.669, 10.332, 23.926], [10.42, 5.406, 22.116], [6.96, 5.473, 19.682], [10.418, 9.185, 23.504], [0.156, 5.369, 19.594], [5.113, 6.103, 20.303], [5.169, 2.635, 23.864], [10.411, 2.681, 21.91], [1.289, 0.385, 18.745], [5.169, 5.075, 23.927], [0.3, 4.463, 16.586], [10.41, 7.932, 21.923], [8.666, 7.889, 23.884], [8.379, 1.224, 20.164], [6.917, 2.679, 21.909], [1.694, 1.423, 20.321], [8.668, 1.269, 22.394], [6.584, 0.253, 19.69], [5.171, 6.517, 22.405], [6.92, 3.928, 23.497], [9.521, 5.887, 17.58], [8.693, 7.439, 14.812], [0.415, 6.174, 12.304], [6.953, 0.304, 16.062], [3.419, 9.184, 23.501], [6.921, 5.404, 22.114], [1.67, 10.331, 23.922], [3.361, 2.516, 19.747], [5.168, 10.331, 23.923], [1.666, 7.889, 23.876], [8.671, 5.077, 23.93], [8.71, 2.325, 18.495], [5.378, 8.237, 17.444], [6.919, 9.183, 23.503], [1.928, 3.371, 16.864], [1.669, 6.518, 22.406], [6.92, 0.151, 22.109], [3.416, 7.929, 21.92], [3.077, 1.12, 18.22], [5.3, 6.485, 14.264], [7.222, 1.461, 12.947], [1.883, 9.101, 19.131], [3.618, 4.347, 13.273], [1.23, 10.452, 16.601], [9.903, 7.418, 10.873], [7.759, 8.673, 13.313], [5.183, 9.731, 12.583], [0.161, 2.781, 11.724], [8.73, 2.274, 13.763], [2.53, 1.796, 14.607], [4.346, 9.803, 10.73], [5.903, 7.99, 13.107], [1.097, 8.319, 14.312], [2.5, 8.906, 10.231], [3.367, 0.618, 16.273], [4.449, 2.273, 16.2], [1.744, 7.83, 17.555], [9.532, 5.971, 13.608], [5.71, 3.534, 17.013], [6.614, 10.399, 14.133], [9.598, 2.694, 16.496], [6.821, 6.749, 18.217], [3.052, 8.444, 16.094], [3.391, 7.15, 13.821], [2.078, 5.74, 13.182], [3.589, 8.659, 20.079]]}, "structure_after_r2SCAN": {"cell_angstrom": [10.5, 10.5, 29.0], "elements": "O Si Si Si O O O Si O O O Si Si O Si O Si Si Si O Si O O Si O O O Si Si O O O O O Si O O Si O O Si O O O O Si O O Si O O O O Si O Si O O O Si Si O O Si O O O O O O O O O O O O O O O Hf O O O Hf O O O Hf O O Hf O Hf O O O O Hf O O O Hf O O Hf O O Hf Hf Hf O O O Hf O Hf O O O O O Hf Hf Hf Hf O O O Hf Hf O O Hf O O O Hf Hf Hf O Hf O O O Sc Mg O O O Mg Sc Mg O O O O O O Mg Sc O Sc Sc Sc O O O O O Mg Mg", "tags": "001111000001101110010001101001100011101001111100110101001111100011011110122121111112121212212111211222211221211221212212121221111222122211212221111111111111111111111111111", "positions_angstrom": [[3.377, 3.662, 5.748], [4.443, 4.417, 6.732], [7.272, 6.67, 8.899], [2.439, 8.618, 14.602], [8.057, 6.827, 12.315], [9.583, 8.871, 12.233], [4.053, 10.207, 8.196], [3.452, 9.07, 7.194], [10.32, 10.194, 5.561], [0.429, 7.787, 6.844], [9.6, 4.135, 7.059], [2.008, 0.954, 13.462], [4.823, 0.291, 9.524], [0.727, 4.237, 5.104], [8.556, 3.285, 14.898], [4.291, 1.801, 9.678], [0.48, 9.335, 12.814], [1.226, 7.245, 8.193], [0.24, 4.218, 8.178], [5.377, 2.588, 12.788], [5.361, 7.169, 6.676], [0.87, 9.965, 8.016], [9.397, 2.346, 5.07], [9.971, 10.593, 16.645], [0.906, 1.165, 9.821], [4.699, 8.564, 6.289], [8.163, 2.121, 10.536], [9.644, 3.925, 5.472], [10.428, 0.563, 8.691], [3.024, 10.153, 14.004], [9.087, 10.493, 9.395], [4.219, 6.012, 6.609], [7.773, 5.666, 7.704], [6.551, 6.678, 5.684], [1.394, 2.251, 10.92], [2.136, 4.526, 19.95], [9.959, 3.824, 9.512], [0.819, 9.331, 6.516], [7.166, 9.718, 17.369], [2.749, 7.837, 8.031], [1.814, 3.294, 5.95], [8.462, 7.533, 9.461], [2.252, 3.381, 10.15], [9.688, 0.942, 18.061], [6.01, 5.213, 12.706], [4.839, 4.017, 12.403], [6.019, 4.172, 6.339], [0.948, 5.666, 8.289], [7.782, 0.55, 10.187], [6.434, 0.386, 9.285], [9.992, 1.498, 7.438], [10.034, 8.99, 17.064], [1.41, 1.772, 5.54], [3.825, 3.333, 9.686], [2.364, 9.515, 6.065], [7.235, 5.285, 6.194], [0.511, 0.355, 13.46], [1.737, 9.217, 11.869], [0.918, 7.85, 9.642], [9.244, 3.297, 10.875], [7.25, 5.605, 11.651], [4.112, 3.984, 8.256], [5.928, 7.349, 8.204], [10.37, 1.303, 5.856], [6.651, 5.835, 10.183], [8.752, 10.89, 15.66], [1.483, 3.366, 7.548], [7.396, 10.467, 11.634], [2.376, 1.539, 12.002], [8.37, 4.429, 11.585], [4.584, 4.183, 10.812], [8.346, 4.826, 5.078], [1.092, 6.153, 17.969], [3.491, 6.024, 21.975], [10.49, 0.773, 21.972], [7.207, 4.358, 18.383], [6.989, 8.551, 21.785], [6.03, 7.645, 15.863], [7.081, 2.978, 15.629], [3.445, 6.061, 19.463], [4.653, 5.123, 15.675], [3.59, 7.757, 18.361], [1.361, 5.307, 14.863], [10.491, 4.55, 23.361], [1.736, 7.058, 20.186], [8.739, 3.256, 23.732], [5.265, 9.7, 19.346], [1.74, 1.886, 22.255], [4.882, 10.326, 16.433], [5.239, 8.508, 23.74], [3.491, 4.548, 23.358], [9.076, 4.807, 14.613], [5.242, 1.885, 22.255], [10.064, 4.058, 18.631], [4.355, 4.42, 18.571], [6.71, 1.776, 17.836], [3.489, 3.297, 21.772], [8.235, 7.913, 16.584], [5.164, 1.912, 20.127], [1.744, 5.696, 23.792], [3.49, 0.77, 21.969], [8.74, 7.142, 22.272], [1.739, 3.256, 23.726], [8.936, 6.388, 20.101], [3.016, 3.95, 15.264], [8.74, 10.953, 23.789], [10.491, 6.026, 21.979], [7.084, 5.948, 19.556], [10.489, 9.805, 23.368], [0.362, 5.454, 19.843], [5.229, 6.552, 20.205], [5.24, 3.255, 23.727], [10.483, 3.301, 21.774], [1.164, 0.894, 18.68], [5.241, 5.695, 23.79], [0.181, 4.827, 16.468], [10.481, 8.552, 21.786], [8.738, 8.51, 23.747], [8.317, 1.808, 19.999], [6.989, 3.299, 21.772], [1.694, 1.982, 20.198], [8.74, 1.889, 22.258], [6.602, 0.699, 19.507], [5.242, 7.137, 22.268], [6.992, 4.548, 23.36], [9.24, 6.29, 16.768], [8.473, 8.03, 14.637], [0.357, 6.312, 12.22], [6.727, 0.712, 15.92], [3.49, 9.804, 23.364], [6.992, 6.024, 21.977], [1.741, 10.951, 23.786], [3.425, 2.915, 19.566], [5.239, 10.951, 23.787], [1.738, 8.509, 23.739], [8.742, 5.697, 23.793], [8.575, 2.802, 18.253], [5.345, 8.65, 17.502], [6.99, 9.803, 23.366], [1.871, 3.726, 16.842], [1.74, 7.138, 22.269], [6.991, 0.771, 21.972], [3.488, 8.549, 21.784], [3.038, 1.458, 18.165], [5.215, 6.743, 14.298], [7.041, 1.599, 12.828], [1.713, 9.623, 19.131], [3.508, 4.577, 13.197], [1.056, 11.048, 16.54], [9.872, 7.438, 10.791], [7.584, 8.881, 13.016], [4.78, 9.818, 12.724], [0.081, 2.82, 11.684], [8.58, 2.368, 13.62], [2.355, 2.062, 14.559], [4.285, 9.871, 10.743], [5.738, 8.147, 12.997], [0.87, 8.405, 14.163], [2.468, 8.99, 10.175], [3.207, 0.919, 16.218], [4.383, 2.541, 16.098], [1.475, 8.116, 17.773], [9.637, 6.534, 13.688], [5.66, 3.858, 16.879], [6.373, 10.616, 14.043], [9.496, 3.071, 16.296], [6.897, 7.32, 18.215], [2.548, 8.763, 16.184], [3.276, 7.405, 13.96], [2.041, 5.97, 13.097], [3.466, 9.26, 19.952]]}, "run_times": ["melt and quench of 2 cells with the learned potential PET-MAD, 64 runs (171 atoms): 2,186 to 6,576 s each on 4 vCPUs (AMD EPYC, Intel Xeon).", "r²SCAN relaxation, 127 runs (171 atoms): 106 to 808 s each on 16 vCPUs (AMD EPYC, Intel Xeon).", "HSE06 single point, 4 runs (171 atoms): 643 to 748 s each on 16 vCPUs (AMD EPYC)."]}